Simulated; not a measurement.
{"what": "Modifying a surface, as before an etch: added N, on bare Mo(211)", "coverage": "16 N atoms in the cell, which is 16.5 per nm², or 2 for each (1×1) cell of the unreconstructed face", "series": "The coverage changes, through 1, 2, 4, 6, 8, 12 and 16 in the cell.", "method": "Plane-wave PAW DFT in our DFT code, with a smooth cutoff centred on 570 eV, a shifted 3×4 mesh, a dipole correction, and Gaussian smearing of 0.2 eV, extrapolated to zero. Slabs and gases were relaxed in r²SCAN+rVV10. RPBE and rev-vdW-DF2 are single points on the r²SCAN+rVV10 structures and lattice, and of those only rev-vdW-DF2 has dispersion. The cell keeps the untreated lattice, so a modified layer can be strained. Energies have no zero-point, thermal or spin–orbit terms, and none is a barrier. Each slab's energy had a search for lower electronic states, spin-polarised ones included. Each gas is the lowest of a few shapes, in each functional's own lowest spin, which needn't be the measured ground state.", "starting_surface": "Mo₆₄, over 96.8 Å². The slab was cut from the bulk crystal, with 8 atomic layers. The lowest 3 are held at the bulk's places.", "search": "Basin hopping with short anneals, on the learned potentials PET-MAD-XS and PET-MAD-S (1.6), which have no spin, tried 24,730 structures, with the added atoms on the surface, in its bonds and beneath it. From the lowest, 200 more were tried on another learned potential. The lowest structures at a lower coverage (repeated at other sites) were also tried here, first on a learned potential. The surface's own atoms could move, but none was added or lost. A structure didn't count if a molecule had come off, if two like added atoms had bonded, if one lay among the held atoms, or if it stood over 6 Å above the starting top. DFT calculated 8 of them and relaxed 7, with PET-MAD-S choosing the optimiser's steps. 12 others went uncalculated, for want of time. The lowest in this cell needn't be the real surface's form, nor one that it can reach.", "known_errors": "This kind's check against measurements passed for structures, and missed for energies and levels. In r²SCAN+rVV10, 25 bond lengths of adatoms on metals, Si and Ge were off by a mean 1.3% (0.03 Å), and the commonest site was right in all 30 layers, though for I on Ni(100) the lowest structure was a rebuilt one, and not the measured overlayer. It overbound H, O, Cl and I on metals by a mean 12% of the bond to the free atom (0.41 eV in 14 cases, against a mark of 8%), and by 28% in the four with a halogen. On those 14, rev-vdW-DF2 erred by 12% and RPBE by 5%. They take the lowest calculated coverage, which can be below the measured one. In r²SCAN+rVV10, eight changes of a work function, ionisation energy or electron affinity were off by a mean 38% (0.51 eV, against a mark of 25%), and 11 of 12 measured signs were right. The largest error was 87% (2.6 eV), for O on diamond, where the search found a rebuilt layer that the real surface needn't have. Against nine measured enthalpies of reactions among main-group gases, the bare electronic energies were off by a mean 2% (0.16 eV) in r²SCAN+rVV10, 8% in RPBE, 5% in rev-vdW-DF2 and 2% in HSE06. Against four of tungsten's fluorides, which also lack spin–orbit coupling, r²SCAN+rVV10 overbound by a mean 7% (0.9 eV). Removal energies haven't been checked against measurements, and aren't etch rates. They can jump by several eV between coverages, with how well the hole heals. Of about 1,600 whose remaining atoms another calculation also reached, a fifth were over 10% lower with the rest in its lowest known form. RPBE's removal energies can be far below the others'. In one test each on Si, TiN and HfO₂, relaxing the slabs in RPBE at its own volume raised them by 1, 5 and 19% (up to 0.65 eV), which closed under a fifth of that difference. A second search, twice as hard and from another seed, ended over 0.05 eV a cell above or below the first in 3 of 78 plain overlayers, and in 33 of 76 rebuilt layers. Those 33 differed by a median 3% of the mean reaction energy (0.04 eV), and four by over 10%. On the same structures and one k-point, VASP differed from our DFT code by a mean 0.7% in both 173 reaction energies (0.01 eV) and 100 removal energies (0.03 eV). Lower structures can still have been missed. A rebuilt layer's shift of levels depends on the structure that its search ended in, which all the methods share. In 76 such layers a second search moved it by a mean 22% (0.24 eV) in r²SCAN+rVV10, and by up to 2 eV, with a change of sign. It moved 78 plain overlayers' shifts by a mean 4%, and seven of those by 0.05 to 0.5 eV.", "doubts": ["Some of these results are doubtful; see the notes after them."], "lowest_structure_in_r²SCAN+rVV10": "Back bonds broken in the cell: 9. Added atoms that lie beneath a neighbour: 6. Atoms other than H, N, O, S and halogens that lie over 1.2 Å from the starting places that they best match: 4 Mo (up to 1.9 Å). New bonds among the surface's own atoms: 1 Mo–Mo.", "reaction_energies_eV (negative is downhill)": [{"reaction": "1/2 N₂(g) → N(surface)", "mean_from_the_starting_surface": {"r²SCAN+rVV10": -1.35, "RPBE": -0.78, "rev-vdW-DF2": -1.29}, "methods_on_its_sign": "they agree", "mean_from_12_to_16_in_the_cell": {"r²SCAN+rVV10": -0.62, "RPBE": -0.05, "rev-vdW-DF2": -0.67}}, {"reaction": "N(g) → N(surface)", "mean_from_the_starting_surface": {"r²SCAN+rVV10": -6.15, "RPBE": -5.83, "rev-vdW-DF2": -6.45}, "methods_on_its_sign": "they agree"}, {"reaction": "NH₃(g) → N(surface) + 3/2 H₂(g)", "mean_from_the_starting_surface": {"r²SCAN+rVV10": -0.36, "RPBE": 0.03, "rev-vdW-DF2": -0.45}, "methods_on_its_sign": "too near zero to tell"}], "taking_off_an_atom": {"about": "The energy to take one atom of the surface into the gas, alone or with ligands from within 5 Å. PET-MAD-S ranked up to 12 unlike atoms that have enough within that reach, mostly with only their own and the nearest others, and DFT relaxed what the easiest of those left behind. That had no further search, so each value is an upper bound on its reaction's energy in this cell. A lone atom was taken from a modified site. Bonds and moves are net changes, since a like atom can drop into the hole. Only these products were tried.", "from_this_surface": [{"leaves_as": "Mo(g)", "its_unpaired_electrons_in_r²SCAN+rVV10": 6, "energy_eV": {"r²SCAN+rVV10": 6.62, "RPBE": 6.17, "rev-vdW-DF2": 7.54}, "methods_on_the_sign": "they agree", "bonds_cut": {"Mo–Mo": 2, "Mo–N": 3}, "net_bonds_gained_by_the_rest": {"Mo–N": 1}, "atoms_tried": 12, "largest_move_of_the_rest_Å": 1.67, "doubts": ["Some of these results are doubtful; see the notes after them."], "notes_on_the_results": {"doubts": ["It's magnetic in r²SCAN+rVV10 (1.0 μB over all atoms) but hardly or not at all in RPBE, so that may be r²SCAN's known excess of magnetism."]}}], "from_the_starting_surface": [{"leaves_as": "Mo(g)", "its_unpaired_electrons_in_r²SCAN+rVV10": 6, "energy_eV": {"r²SCAN+rVV10": 7.0, "RPBE": 6.47, "rev-vdW-DF2": 7.65}, "methods_on_the_sign": "they agree", "bonds_cut": {"Mo–Mo": 5}, "atoms_tried": 3, "largest_move_of_the_rest_Å": 0.06, "doubts": ["Some of these results are doubtful; see the notes after them."], "notes_on_the_results": {"doubts": ["It's magnetic in r²SCAN+rVV10 (1.6 μB over all atoms) but hardly or not at all in RPBE, so that may be r²SCAN's known excess of magnetism.", "In r²SCAN+rVV10 the program warned of: unconfirmed state.", "In RPBE the program warned of: unconfirmed state.", "In rev-vdW-DF2 the program warned of: unconfirmed state."]}}]}, "the_modified_layer": {"about": "All in r²SCAN+rVV10, as means over each group. For the surface's own atoms, two numbers are the values before and after the modification. Bonds are judged by distance. A back bond joins two of the starting surface's atoms, other than H and terminal groups, and counts as broken once it's 25% longer or another atom has gone into it. ICOHP (more negative for a stronger covalent bond, and not a bond energy) and the bond order ICOBI come from our DFT code's own, still provisional projection, and compare only between bonds of the same elements. Bader's charges are left out where their basins are in doubt. Löwdin's depend on the projection, and show only trends.", "added_atoms": [{"atoms": "4 N, bonded to 5 Mo, with at least one of those over 0.6 Å above it", "height_over_those_Å": 0.07, "Bader_charge_e": -1.44, "Löwdin_charge_e": -0.67, "N–Mo": {"length_Å": 2.084, "range_Å": [1.96, 2.24], "ICOHP_eV": -3.9, "ICOBI": 0.54}}, {"atoms": "4 N, bonded to 3 Mo", "height_over_those_Å": 0.81, "Bader_charge_e": -1.29, "Löwdin_charge_e": -0.68, "N–Mo": {"length_Å": 1.986, "range_Å": [1.86, 2.16], "ICOHP_eV": -5.56, "ICOBI": 0.84}}, {"atoms": "3 N, bonded to 4 Mo", "height_over_those_Å": 0.77, "Bader_charge_e": -1.36, "Löwdin_charge_e": -0.72, "N–Mo": {"length_Å": 2.067, "range_Å": [2.0, 2.16], "ICOHP_eV": -4.27, "ICOBI": 0.63}}, {"atoms": "2 N, bonded to 6 Mo, with at least one of those over 0.6 Å above it", "height_over_those_Å": 0.15, "Bader_charge_e": -1.56, "Löwdin_charge_e": -0.68, "N–Mo": {"length_Å": 2.089, "range_Å": [1.96, 2.18], "ICOHP_eV": -3.54, "ICOBI": 0.45}}, {"atoms": "2 N, bonded to 5 Mo", "height_over_those_Å": 0.67, "Bader_charge_e": -1.44, "Löwdin_charge_e": -0.77, "N–Mo": {"length_Å": 2.158, "range_Å": [2.05, 2.27], "ICOHP_eV": -3.42, "ICOBI": 0.5}}, {"atoms": "1 N, bonded to 2 Mo", "height_over_those_Å": 1.05, "Bader_charge_e": -1.11, "Löwdin_charge_e": -0.56, "N–Mo": {"length_Å": 1.853, "range_Å": [1.82, 1.89], "ICOHP_eV": -7.78, "ICOBI": 1.26}}], "lowest_and_highest_added_atom_over_the_starting_top_Å": [-2.2, 1.9], "mean_distance_to_the_nearest_like_added_atom_Å": {"N": 2.85}, "the_surface's_atoms": [{"atoms": "12 Mo, bonded to 1 N of the added atoms", "rise_Å": 0.04, "Bader_charge_e": [0.05, 0.26], "change_of_Löwdin_charge_e": 0.1, "back_bonds_an_atom": {"before": 8.0, "kept": 7.7, "broken": 0.3, "new": {"Mo": 0.4}}, "kept_back_bonds": {"to": "Mo", "length_Å": [2.714, 2.786], "ICOHP_eV": [-2.03, -1.77], "ICOBI": [0.5, 0.434]}}, {"atoms": "6 Mo, bonded to 2 N of the added atoms", "rise_Å": -0.05, "Bader_charge_e": [0.07, 0.48], "change_of_Löwdin_charge_e": 0.19, "back_bonds_an_atom": {"before": 7.3, "kept": 7.0, "broken": 0.3, "new": {"Mo": 1.0}}, "kept_back_bonds": {"to": "Mo", "length_Å": [2.713, 2.782], "ICOHP_eV": [-2.05, -1.65], "ICOBI": [0.521, 0.397]}}, {"atoms": "4 Mo, bonded to 3 N of the added atoms", "rise_Å": 0.64, "Bader_charge_e": [-0.11, 1.23], "change_of_Löwdin_charge_e": 0.69, "back_bonds_an_atom": {"before": 5.5, "kept": 5.0, "broken": 0.5, "new": {"Mo": 0.8}}, "kept_back_bonds": {"to": "Mo", "length_Å": [2.668, 2.88], "ICOHP_eV": [-2.42, -1.2], "ICOBI": [0.674, 0.314]}}, {"atoms": "8 Mo, bonded to 4 N of the added atoms", "rise_Å": 0.74, "Bader_charge_e": [-0.08, 1.38], "change_of_Löwdin_charge_e": 0.74, "back_bonds_an_atom": {"before": 5.8, "kept": 4.5, "broken": 1.2, "new": {"Mo": 0.8}}, "kept_back_bonds": {"to": "Mo", "length_Å": [2.673, 2.91], "ICOHP_eV": [-2.38, -1.02], "ICOBI": [0.66, 0.284]}}], "broken_back_bonds_in_the_cell": 9, "the_cell's_net_and_summed_absolute_moments_μB": {"before": [0.0, 1.5], "after": [-0.32, 1.2], "note": "1.1 of that last sum lies on the held atoms at the slab's back, and not in the modified layer."}}, "levels_eV": {"work_function_before_and_after": {"r²SCAN+rVV10": [4.2, 4.71], "RPBE": [3.93, 4.48], "rev-vdW-DF2": [4.35, 4.94]}, "its_change": {"r²SCAN+rVV10": 0.51, "RPBE": 0.55, "rev-vdW-DF2": 0.58}}, "other_structures": {"others_that_r²SCAN+rVV10_relaxed_to_within_0.01_to_0.2_eV_a_cell": 2, "some_with_other_sites_or_bonds (which needn't be the next lowest)": [{"r²SCAN+rVV10_energy_above_this_one_eV_a_cell": 0.07, "added_atoms": "5 N bonded to 5 Mo, with at least one of those over 0.6 Å above it; 3 N bonded to 3 Mo; 3 N bonded to 4 Mo; 2 N bonded to 5 Mo; 2 N bonded to 6 Mo, with at least one of those over 0.6 Å above it; 1 N bonded to 2 Mo. Broken bonds of the surface's own: 9. New ones: 2."}, {"r²SCAN+rVV10_energy_above_this_one_eV_a_cell": 0.19, "added_atoms": "6 N bonded to 4 Mo; 4 N bonded to 3 Mo; 2 N bonded to 5 Mo, with at least one of those over 0.6 Å above it; 2 N bonded to 6 Mo, with at least one of those over 0.6 Å above it; 1 N bonded to 4 Mo, with at least one of those over 0.6 Å above it; 1 N bonded to 5 Mo. Broken bonds of the surface's own: 10. New ones: 2."}, {"r²SCAN+rVV10_energy_above_this_one_eV_a_cell": 0.26, "added_atoms": "4 N bonded to 3 Mo; 3 N bonded to 4 Mo; 3 N bonded to 5 Mo, with at least one of those over 0.6 Å above it; 3 N bonded to 6 Mo, with at least one of those over 0.6 Å above it; 2 N bonded to 5 Mo; 1 N bonded to 4 Mo, with at least one of those over 0.6 Å above it. Broken bonds of the surface's own: 9. New ones: 1."}]}, "structure": {"about": "Relaxed in r²SCAN+rVV10, in Cartesian Å, and without its 24 deepest atoms.", "cell": [[10.891, 0.0, 0.0], [0.0, 8.893, 0.0], [0.0, 0.0, 28.0]], "added": ["N 9.95 4.58 12.68", "N 7.41 8.63 12.27", "N 1.70 4.27 12.16", "N 4.54 0.94 12.10", "N 10.23 7.58 11.92", "N 7.16 3.09 11.66", "N 4.45 3.73 11.63", "N 2.07 7.17 11.61", "N 10.57 1.53 11.55", "N 4.89 6.50 11.53", "N 2.42 1.15 10.47", "N 7.88 5.62 10.40", "N 1.03 3.07 9.16", "N 6.50 7.51 9.02", "N 5.25 2.24 8.72", "N 10.73 6.66 8.58"], "others": ["Mo 6.36 1.27 12.00", "Mo 0.28 5.82 11.95", "Mo 3.20 5.22 11.39", "Mo 8.87 4.08 11.30", "Mo 9.02 0.19 11.15", "Mo 3.70 8.32 11.12", "Mo 1.24 2.72 11.10", "Mo 6.03 4.68 11.05", "Mo 0.87 8.81 11.03", "Mo 6.74 7.25 10.94", "Mo 4.12 2.16 10.37", "Mo 9.55 6.68 10.15", "Mo 7.13 2.23 9.73", "Mo 9.98 2.23 9.63", "Mo 1.71 6.58 9.61", "Mo 4.63 6.58 9.41", "Mo 2.65 0.03 8.61", "Mo 8.11 8.86 8.56", "Mo 2.66 4.37 8.55", "Mo 8.12 4.51 8.53", "Mo 5.35 0.18 8.51", "Mo 10.84 8.76 8.46", "Mo 10.81 4.60 8.45", "Mo 5.41 4.30 8.38", "Mo 0.94 2.22 7.27", "Mo 3.66 2.22 7.23", "Mo 6.41 6.67 7.16", "Mo 9.10 6.68 7.15", "Mo 9.06 2.22 7.14", "Mo 3.60 6.65 7.06", "Mo 6.48 2.21 7.01", "Mo 1.03 6.67 6.94", "Mo 4.53 0.01 5.88", "Mo 9.99 4.43 5.87", "Mo 1.84 0.04 5.86", "Mo 7.28 4.47 5.84", "Mo 1.83 4.40 5.84", "Mo 9.99 0.02 5.83", "Mo 7.27 8.88 5.83", "Mo 4.54 4.44 5.82"]}, "notes_on_the_results": {"doubts": ["It's magnetic in r²SCAN+rVV10 (1.2 μB over all atoms) but hardly or not at all in RPBE, so that may be r²SCAN's known excess of magnetism.", "In r²SCAN+rVV10 the program warned of: unconfirmed state.", "In RPBE the program warned of: unconfirmed state.", "In rev-vdW-DF2 the program warned of: unconfirmed state.", "Of the starting surface: It's magnetic in r²SCAN+rVV10 (1.5 μB over all atoms) but hardly or not at all in RPBE, so that may be r²SCAN's known excess of magnetism."]}, "run_times": ["r²SCAN+rVV10 relaxation of the starting surface in our DFT code, with other functionals' single points (64 atoms): 2,673 s on 32 vCPUs (AMD EPYC).", "r²SCAN+rVV10 relaxations of a gas in our DFT code, with other functionals' single points, 5 runs (1 to 4 atoms): 29 to 924 s each on 8 vCPUs (AMD EPYC, Intel Xeon).", "relaxations with the treatment undone, on the learned potential PET-MAD-S (1.6): 16 s on 32 vCPUs (AMD EPYC).", "r²SCAN+rVV10 relaxations of the surfaces that products leave behind, in our DFT code, with other functionals' single points, 2 runs (63 to 79 atoms): 2,198 to 9,509 s each on 32 vCPUs (AMD EPYC).", "basin hopping on the learned potentials PET-MAD-XS and PET-MAD-S (1.6), 2 runs (80 atoms): 1,855 to 2,594 s each on 16 vCPUs (Intel Xeon).", "random changes to structures, with no calculation: 6 s on 4 vCPUs (AMD EPYC).", "relaxations with a learned potential, and not DFT, 2 runs (80 atoms): 2 to 19 s each on one shared H100.", "r²SCAN+rVV10 relaxations of a coverage's candidates in our DFT code, with other functionals' single points, 4 runs (80 atoms): 7,188 to 31,488 s each on 32 vCPUs (AMD EPYC, Intel Xeon)."]}